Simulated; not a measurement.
{"formula": "Sr3PdAs2", "space_group": "Pnma", "property": "effective masses", "method": {"name": "r²SCAN+rVV10 without spin–orbit coupling or phonons, as the bare bands' conductivity masses, averaged over each edge's carriers at 300 K", "program": "The DFT code and BoltzTraP2 26.3.1"}, "notes": ["A carrier's mass is the harmonic mean over directions.", "The distance to the next band is the least at one k-point, among the states within 0.1 eV of the edge.", "Coordinates of k are in the reciprocal axes of the conventional cell."], "caution": "Some of these results are doubtful; see the notes after them.", "values": {"electron_mass_mₑ": 0.45, "electron_masses_by_direction_mₑ": {"along b": 0.3, "along c": 0.46, "along a": 0.8}, "electron_density_of_states_mass_mₑ": 0.57, "effective_density_of_conduction_states_at_300_K_per_cm3": 1.1e+19, "conduction_bottom_at": "near k = (0, 0, 0.12)", "distance_to_the_next_conduction_band_eV": 0.0, "hole_mass_mₑ": 0.48, "hole_masses_by_direction_mₑ": {"along b": 0.17, "along a": 3.0, "along c": 4.8}, "hole_density_of_states_mass_mₑ": 1.8, "effective_density_of_valence_states_at_300_K_per_cm3": 5.9e+19, "valence_top_at": "near k = (0, 0, 0.33)", "distance_to_the_next_valence_band_eV": 0.0}, "structure": {"cell": {"a": 12.199, "b": 4.504, "c": 12.03}, "sites": [["Sr", "4c", 0.0544, 0.25, 0.1243], ["Sr", "4c", 0.2172, 0.25, 0.8047], ["Sr", "4c", 0.3813, 0.25, 0.0528], ["Pd", "4c", 0.1267, 0.25, 0.3674], ["As", "4c", 0.3059, 0.25, 0.4922], ["As", "4c", 0.4822, 0.25, 0.8109]], "relaxed_in": "r²SCAN+rVV10", "starting_structure": "a calculated one from the Alexandria database"}, "ground_state": {"method": "r²SCAN+rVV10", "program": "dft", "energy_above_hull_meV_per_atom": 7, "magnetic_order": "none"}, "notes_on_the_results": {"notes": ["The gap of these bands, 0.29 eV, is well under HSE06's with spin–orbit coupling, 0.57, so a light band's mass is probably too light.", "The remaining notes are on the crystal's structure and ground state.", "In r²SCAN+rVV10, a gap as narrow as this crystal's is often half the real one, or less."], "on_the_method": {"known_error": "These bands' gap is far from HSE06's, which our tests don't cover, and a light band's mass can then be off by a factor of two or more."}}, "run_times": {"this_property": ["r²SCAN+rVV10 single point with band energies, 7 runs (24 atoms, 32 k-points): from 11 s (bands at 1 k-point) to 79 s (bands at 320 k-points) on 16 vCPUs (AMD EPYC), summing to 5.4 min.", "BoltzTraP2, band interpolation and Boltzmann transport (24 atoms, 10 bands, 558 irreducible k-points): 10 s on 4 vCPUs (Intel Xeon).", "Together these used 87 vCPU-minutes."]}}